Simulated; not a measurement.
{"formula": "In2GaNpCl6", "space_group": "R3", "property": "orbital make-up of the electronic states", "method": {"name": "r²SCAN+U (U = 1 eV on Np), with Löwdin's projections of the states", "program": "dft", "known_error": "We haven't tested it with a U on an f shell, and without a U another choice of orbitals often changes a share by 10 to 60% of itself, and typically moves a centre by 0.1 eV, or by 0.3 for an early metal's d and 0.7 for a metal's p."}, "notes": ["The DFT code projects the states on free atoms' orbitals, made orthogonal by Löwdin's method, and our own script averages over energy, so counts and shares are approximate.", "A shell's centre is the mean energy of the middle 80% of its filled states, over all its element's atoms, and its marks are the means around their 10% and 90% points. Its count includes its share of the bonds, so a formally empty shell has one too.", "Energies are from the valence-band top, and states are counted down to −12 eV, or −17 for In 5s, In 5p, Ga 4s, Ga 4p, Np 6d and Cl 3p. A shell may have gaps between its marks, so its centre is a mean and needn't be a level. Weight in a distant band can pull a mark far out, and the centre too.", "The U lowers the filled states of the shell that it acts on and raises the empty ones, so these figures depend on its size.", "In reality the 5f states of Np are much changed by spin–orbit coupling and by correlation, which are left out, so their figures are only a rough guide.", "The shares of the highest filled and the lowest empty state are means over any states that are degenerate with them. Those within 0.3 eV can differ, since a flatter band nearby can outweigh that state.", "The rest of the states lies in shells that aren't named, such as most elements' outer s, or in no orbital, as between the atoms. Most metals' empty p shells aren't projected on, so their neighbours' counts and shares take in part of that weight.", "The d shell of Np is wide enough to take in part of the neighbours' states, so its weight in the filled states can be too high.", "These states are calculated without spin–orbit coupling, which would split In 5p.", "The remaining notes are on the crystal's structure and ground state.", "The ground state's moments on neptunium are the spins alone, without the orbital moments that spin–orbit coupling brings. The real moments on neptunium, and their order, may be quite different, or they may vanish.", "With spin–orbit coupling a gap in r²SCAN+U is usually too narrow, so it needn't be nearer the real one than the gap without.", "r²SCAN+U can choose the wrong magnetic order, or give one to a crystal that really has none."], "caution": "The crystal's structure or ground state is in some doubt; see the notes after the results.", "structure": {"cell": {"a": 7.864, "c": 18.312}, "sites": [["In", "3a", 0, 0, 0], ["In", "3a", 0, 0, 0.4926], ["Ga", "3a", 0, 0, 0.2243], ["Np", "3a", 0, 0, 0.7152], ["Cl", "9b", -0.0052, 0.4162, 0.4549], ["Cl", "9b", 0.0839, 0.6916, 0.2807]], "relaxed_in": "r²SCAN+U (U = 1 eV on Np)", "starting_structure": "a calculated one from the Alexandria database"}, "values": {"filled_shells": {"In 5s": {"electrons_per_atom": 1.9, "centre_eV": -2.56, "lower_mark_eV": -5.0, "upper_mark_eV": -1.0}, "In 5p": {"electrons_per_atom": 0.7, "centre_eV": null, "lower_mark_eV": null, "upper_mark_eV": -1.9}, "Ga 4s": {"electrons_per_atom": 1.9, "centre_eV": -3.36, "lower_mark_eV": -5.5, "upper_mark_eV": -1.1}, "Ga 4p": {"electrons_per_atom": 0.8, "centre_eV": null, "lower_mark_eV": null, "upper_mark_eV": -2.7}, "Np 6d": {"electrons_per_atom": 1.6, "centre_eV": null, "lower_mark_eV": null, "upper_mark_eV": -2.4}, "Np 5f": {"electrons_per_atom": 4.2, "centre_eV": -0.31, "lower_mark_eV": -2.0, "upper_mark_eV": -0.1}, "Cl 3p": {"electrons_per_atom": 5.4, "centre_eV": -3.23, "lower_mark_eV": -4.5, "upper_mark_eV": -2.1}}, "shares_within_0.3_eV_of_the_valence_band_top_percent": {"Np 5f": 88, "Cl 3p": 9, "Ga 4s": 1, "In 5s": 1, "the rest": 1}, "shares_within_0.3_eV_of_the_conduction_band_bottom_percent": {"Np 5f": 83, "In 5p": 6, "Ga 4p": 4, "Cl 3p": 2, "Np 6d": 1, "the rest": 3}, "shares_of_the_highest_filled_state_percent": {"Np 5f": 74, "Cl 3p": 17, "Ga 4s": 4, "In 5s": 3, "Ga 4p": 1, "the rest": 1}, "shares_of_the_lowest_empty_state_percent": {"Np 5f": 85, "In 5p": 9, "Ga 4p": 2, "Cl 3p": 1, "the rest": 3}, "other_spins_edge_below_the_valence_band_top_eV": 0.79, "other_spins_edge_above_the_conduction_band_bottom_eV": 0.25, "top_and_bottom_have_opposite_spins": false}, "ground_state": {"method": "r²SCAN+U", "program": "dft", "energy_above_hull_meV_per_atom": 100, "magnetic_order": "ferromagnetic", "kind_of_order_is_decided_in_this_method": false}, "notes_on_the_results": {"notes": ["Part of In 5p lies far down, among the s bands, which pull its lower mark down to −15.3 eV, and can pull its centre too, which comes out at −5.01 eV, so neither is given as a value.", "Part of Ga 4p lies far down, among the s bands, which pull its lower mark down to −15.3 eV, and can pull its centre too, which comes out at −5.55 eV, so neither is given as a value.", "Part of Np 6d lies far down, among the s bands, which pull its lower mark down to −15.4 eV, and can pull its centre too, which comes out at −5.71 eV, so neither is given as a value.", "The remaining notes are on the crystal's structure and ground state.", "The magnetic order is undecided, since the lowest states are too close to rank with confidence. The spins lie 7.6 Å or more apart and hardly couple, so they would be paramagnetic at all but the lowest temperatures.", "The electrons with a U may settle in several states, and this is the lowest that a search found in this cell."]}, "run_times": {"this_property": ["r²SCAN+U single point with density of states (10 atoms, 4×4×4 k-mesh, 9×9×9 k-mesh for the density of states, spin-polarised): 80 s on 16 vCPUs (Intel Xeon)."]}}